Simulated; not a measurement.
{"formula": "MgInF5", "space_group": "C2/c", "property": "dielectric response", "method": {"name": "r²SCAN perturbation theory, at 0 K", "program": "dft", "known_error": "In our tests against measurements, in r²SCAN, electronic permittivities of main-group and closed-shell compounds were typically 4% too high (65 crystals), and static ones under 20 were 4% off (85, mostly measured at room temperature)."}, "notes": ["The indices and the reflectance, at normal incidence, hold well below the gap and above the vibrations, and the polarisability is by Clausius and Mossotti's relation. A single permittivity is a mean over directions, and the single index and the reflectance follow from the mean electronic permittivity. The principal indices are listed lowest first, and the birefringence is their spread.", "Tensors have x along a and y in the plane of a and b, and a Born tensor is that of the atom at its site's listed position, with a row for each direction of the field. An element's sites are numbered in the structure's order.", "The listed frequencies are harmonic, at Γ and transverse, with each degenerate set given once. Stability away from Γ wasn't calculated.", "The remaining notes are on the crystal's structure and ground state.", "The gap of a halide in r²SCAN is typically 25 to 35% too narrow, by our tests."], "values": {"static_permittivity": 7.27, "electronic_permittivity": 2.11, "ionic_permittivity": 5.16, "refractive_index": 1.45, "principal_refractive_indices": [1.446, 1.45, 1.464], "birefringence": 0.018, "reflectance_below_the_gap": 0.034, "electronic_polarisability_Å3_per_formula_unit": 5.9, "static_permittivity_tensor": [[5.5, 0, -2.22], [0, 6.8, 0], [-2.22, 0, 9.51]], "electronic_permittivity_tensor": [[2.11, 0, -0.02], [0, 2.09, 0], [-0.02, 0, 2.13]], "born_charges_e": [{"site": "Mg", "mean": 2.14, "tensor": [[2.18, -0.13, 0.15], [-0.14, 2.27, 0.21], [0.13, 0.03, 1.98]]}, {"site": "In", "mean": 3.14, "tensor": [[3.05, 0, -0.19], [0, 2.99, 0], [-0.18, 0, 3.36]]}, {"site": "F1", "mean": -1.07, "tensor": [[-0.81, 0, 0.15], [0, -1.31, 0], [0.16, 0, -1.09]]}, {"site": "F2", "mean": -1.09, "tensor": [[-0.79, -0.07, 0.26], [-0.05, -1.24, 0.14], [0.26, 0.15, -1.24]]}, {"site": "F3", "mean": -1.01, "tensor": [[-1.42, -0.07, -0.32], [-0.05, -0.74, 0.01], [-0.31, -0.02, -0.88]]}], "infrared_active_frequencies_cm-1": [110, 117, 118, 147, 181, 201, 209, 220, 237, 265, 311, 329, 332, 364, 366, 419, 439, 476, 567, 586, 586], "permittivity_that_each_adds": [1.34, 0.02, 0.67, 0.89, 0.19, 0.06, 0.11, 0.32, 0.38, 0.1, 0.0, 0.07, 0.02, 0.17, 0.08, 0.22, 0.22, 0.04, 0.06, 0.01, 0.2], "other_optical_frequencies_cm-1": [53, 81, 105, 141, 161, 167, 176, 214, 239, 261, 262, 266, 370, 420, 451, 499, 568, 595], "highest_polar_longitudinal_frequency_cm-1": 680}, "structure": {"cell": {"a": 8.659, "b": 6.379, "c": 7.274, "beta": 114.39}, "sites": [["Mg", "4a", 0, 0, 0], ["In", "4e", 0, 0.4472, 0.25], ["F", "4e", 0, 0.1085, 0.25], ["F", "8f", 0.0168, 0.3102, 0.9618], ["F", "8f", 0.2452, 0.0404, 0.6316]], "relaxed_in": "r²SCAN", "starting_structure": "a calculated one from the Alexandria database"}, "ground_state": {"method": "r²SCAN", "program": "dft", "energy_above_hull_meV_per_atom": 21, "magnetic_order": "none"}, "notes_on_the_results": {"notes": ["Of the 5.16 that the ions add to the mean permittivity, 1.34 comes from the vibration at 110 cm⁻¹ (kinetic energy 77% F and 21% In), 0.89 from that at 147 cm⁻¹ (84% F and 15% In) and 0.67 from that at 118 cm⁻¹ (76% F and 18% In). The polar vibrations' mean frequency, weighted by what each adds and taken over inverse squares, is 149 cm⁻¹.", "The lowest optical vibration's kinetic energy is 99% F, and the highest one's 90% F and 10% In.", "The structure's symmetry forbids piezoelectricity."]}, "run_times": {"this_property": ["r²SCAN DFPT Γ-point phonons, permittivity and Born charges with their ground state (14 atoms, 60 k-points, further k-points of its own for the field's response): 2.2 min on 4 vCPUs (Intel Xeon Platinum 8124M)."]}}